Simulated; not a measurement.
{"formula": "Ag4ZnF7", "space_group": "C2/m", "property": "band gap", "method": {"name": "HSE06, without phonons or spin–orbit coupling", "program": "dft", "known_error": "In our tests HSE06 and r²SCAN disagreed on which magnets are half-metals, as on Co₂MnSi and Co₂FeSi, and we have no test of one spin's gap against measurement."}, "notes": ["HSE06 exaggerates a metal's splitting of the spins, and can make a half-metal of one that really has no such gap, or no moments.", "The calculation keeps the crystal's symmetry, so it could miss a gap that needs orbitals or charges to order, or atoms to pair.", "The remaining notes are on the crystal's structure and ground state.", "Without a U, r²SCAN can turn an insulating oxide or halide with moments into a metal.", "r²SCAN can give a metal moments that are too large, or that the real one lacks, and can choose the wrong order."], "caution": "The crystal's structure or ground state is in some doubt; see the notes after the results.", "structure": {"cell": {"a": 16.028, "b": 3.807, "c": 5.441, "beta": 105.18}, "sites": [["Ag", "4i", 0.3088, 0, 0.8334], ["Ag", "4i", 0.4113, 0, 0.3988], ["Zn", "2a", 0, 0, 0], ["F", "2b", 0, 0.5, 0], ["F", "4i", 0.0701, 0, 0.3663], ["F", "4i", 0.1183, 0, -0.0924], ["F", "4i", 0.2636, 0, 0.3033]], "relaxed_in": "r²SCAN", "starting_structure": "a calculated one from the Alexandria database"}, "values": {"band_gap_eV": 0.0, "gap_of_one_spin_eV": 2.82, "sizes_of_the_largest_moments_within_atomic_spheres_μB": {"Ag": 0.2}}, "ground_state": {"method": "r²SCAN", "program": "dft", "energy_above_hull_meV_per_atom": 47, "band_gap_eV": 0.0, "magnetic_order": "ferromagnetic", "kind_of_order_is_decided_in_this_method": false}, "notes_on_the_results": {"notes": ["It is a half-metal in HSE06: the majority spin has a gap of 2.82 eV, with the Fermi level about 0.5 eV above the gap's lower edge.", "In r²SCAN it isn't a half-metal.", "The remaining notes are on the crystal's structure and ground state.", "The crystal's relaxation moved far from the starting structure.", "The magnetic order is undecided, since the lowest states are too close to rank with confidence.", "The ground state's Fermi level lies about 0.3 eV below a gap of about 1.1 eV, with 1 hole between them for every 12 atoms."]}, "run_times": {"this_property": ["HSE06 single point with band energies (12 atoms, 135 k-points, bands at 11 k-points, spin-polarised): 7.3 min on 16 vCPUs (AMD EPYC).", "PBEsol+U single point (12 atoms, 15 k-points, spin-polarised): 8 s on 4 vCPUs (AMD EPYC).", "HSE06 single point (12 atoms, 135 k-points, spin-polarised): 3.6 min on 16 vCPUs (AMD EPYC).", "Together these used 2.9 vCPU-hours."]}}